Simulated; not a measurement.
{"formula": "C20H28Br2N8", "space_group": "P-1", "property": "electric field gradients and quadrupole couplings", "method": {"name": "r²SCAN+rVV10", "program": "dft", "known_error": "In our tests on 74 crystals, 83 quadrupole couplings of various elements lay typically 10% from the measured ones, and within 25% four times in five, though small ones can be far off."}, "notes": ["The gradients are for atoms at rest. Vzz is the tensor's principal value of largest size. A coupling is the size of eQVzz/h, for the isotope's tabulated quadrupole moment Q (Stone, IAEA, INDC(NDS)-0833, 2021). A site's number counts its element's sites in the structure's order.", "Our tests had no ²H, and no ¹⁴N in a molecule. Where water or a CH₃, NH₃ or NH₄ group turns, a measured coupling is an average, and can be far smaller.", "The remaining notes are on the crystal's structure and ground state.", "In a crystal of molecules, the gap in r²SCAN+rVV10 was typically 35 to 45% narrower than by G₀W₀ in our tests."], "caution": "Some of these results are doubtful; see the notes after them.", "values": {"sites": {"C1": {"Vzz_1e21_V_per_m2": 3.07, "asymmetry": 0.13}, "C2": {"Vzz_1e21_V_per_m2": -0.62, "asymmetry": 0.89}, "C3": {"Vzz_1e21_V_per_m2": 3.97, "asymmetry": 0.25}, "C4": {"Vzz_1e21_V_per_m2": 0.96, "asymmetry": 0.83}, "C5": {"Vzz_1e21_V_per_m2": 4.77, "asymmetry": 0.11}, "C6": {"Vzz_1e21_V_per_m2": -0.62, "asymmetry": 0.81}, "C7": {"Vzz_1e21_V_per_m2": 2.96, "asymmetry": 0.14}, "C8": {"Vzz_1e21_V_per_m2": 2.29, "asymmetry": 0.73}, "C9": {"Vzz_1e21_V_per_m2": -0.7, "asymmetry": 1.0}, "C10": {"Vzz_1e21_V_per_m2": -1.92, "asymmetry": 0.51}, "H1": {"Vzz_1e21_V_per_m2": 2.84, "asymmetry": 0.05, "isotope": "2H", "quadrupole_coupling_size_MHz": 0.196, "highest_NQR_line_MHz": 0.15}, "H2": {"Vzz_1e21_V_per_m2": 2.73, "asymmetry": 0.05, "isotope": "2H", "quadrupole_coupling_size_MHz": 0.188, "highest_NQR_line_MHz": 0.144}, "H3": {"Vzz_1e21_V_per_m2": 2.77, "asymmetry": 0.04, "isotope": "2H", "quadrupole_coupling_size_MHz": 0.191, "highest_NQR_line_MHz": 0.146}, "H4": {"Vzz_1e21_V_per_m2": 2.68, "asymmetry": 0.04, "isotope": "2H", "quadrupole_coupling_size_MHz": 0.185, "highest_NQR_line_MHz": 0.141}, "H5": {"Vzz_1e21_V_per_m2": 2.7, "asymmetry": 0.03, "isotope": "2H", "quadrupole_coupling_size_MHz": 0.187, "highest_NQR_line_MHz": 0.142}, "H6": {"Vzz_1e21_V_per_m2": 2.57, "asymmetry": 0.07, "isotope": "2H", "quadrupole_coupling_size_MHz": 0.177, "highest_NQR_line_MHz": 0.136}, "H7": {"Vzz_1e21_V_per_m2": 2.72, "asymmetry": 0.07, "isotope": "2H", "quadrupole_coupling_size_MHz": 0.188, "highest_NQR_line_MHz": 0.144}, "H8": {"Vzz_1e21_V_per_m2": 2.72, "asymmetry": 0.03, "isotope": "2H", "quadrupole_coupling_size_MHz": 0.188, "highest_NQR_line_MHz": 0.142}, "H9": {"Vzz_1e21_V_per_m2": 2.69, "asymmetry": 0.04, "isotope": "2H", "quadrupole_coupling_size_MHz": 0.186, "highest_NQR_line_MHz": 0.141}, "H10": {"Vzz_1e21_V_per_m2": 2.69, "asymmetry": 0.04, "isotope": "2H", "quadrupole_coupling_size_MHz": 0.186, "highest_NQR_line_MHz": 0.141}, "H11": {"Vzz_1e21_V_per_m2": 2.7, "asymmetry": 0.03, "isotope": "2H", "quadrupole_coupling_size_MHz": 0.187, "highest_NQR_line_MHz": 0.142}, "H12": {"Vzz_1e21_V_per_m2": 2.74, "asymmetry": 0.02, "isotope": "2H", "quadrupole_coupling_size_MHz": 0.189, "highest_NQR_line_MHz": 0.143}, "H13": {"Vzz_1e21_V_per_m2": 2.87, "asymmetry": 0.05, "isotope": "2H", "quadrupole_coupling_size_MHz": 0.199, "highest_NQR_line_MHz": 0.152}, "H14": {"Vzz_1e21_V_per_m2": 2.72, "asymmetry": 0.02, "isotope": "2H", "quadrupole_coupling_size_MHz": 0.188, "highest_NQR_line_MHz": 0.142}, "N1": {"Vzz_1e21_V_per_m2": -5.33, "asymmetry": 0.81, "isotope": "14N", "quadrupole_coupling_size_MHz": 2.64, "highest_NQR_line_MHz": 2.51}, "N2": {"Vzz_1e21_V_per_m2": -8.94, "asymmetry": 0.59, "isotope": "14N", "quadrupole_coupling_size_MHz": 4.42, "highest_NQR_line_MHz": 3.97}, "N3": {"Vzz_1e21_V_per_m2": -8.9, "asymmetry": 0.57, "isotope": "14N", "quadrupole_coupling_size_MHz": 4.4, "highest_NQR_line_MHz": 3.92}, "N4": {"Vzz_1e21_V_per_m2": -9.2, "asymmetry": 0.3, "isotope": "14N", "quadrupole_coupling_size_MHz": 4.55, "highest_NQR_line_MHz": 3.75}, "Br": {"Vzz_1e21_V_per_m2": 69.4, "asymmetry": 0.06, "Vzz_axis": "towards a neighbouring C", "isotope": "79Br", "quadrupole_coupling_size_MHz": 518, "highest_NQR_line_MHz": 259}}}, "structure": {"cell": {"a": 4.476, "b": 5.608, "c": 21.523, "alpha": 86.76, "beta": 84.84, "gamma": 80}, "sites": [["C", "2i", 0.009, 0.2148, 0.4642], ["C", "2i", 0.0265, 0.3223, 0.1654], ["C", "2i", 0.0595, 0.7588, 0.2973], ["C", "2i", 0.0747, 0.3601, 0.7532], ["C", "2i", 0.119, 0.0022, 0.0867], ["C", "2i", 0.1643, 0.4575, 0.212], ["C", "2i", 0.2061, 0.792, 0.4857], ["C", "2i", 0.2182, 0.006, 0.4497], ["C", "2i", 0.2623, 0.1274, 0.1335], ["C", "2i", 0.4503, 0.0096, 0.398], ["H", "2i", 0.0135, 0.3807, 0.4361], ["H", "2i", 0.0483, 0.122, 0.0471], ["H", "2i", 0.0716, 0.0808, 0.8929], ["H", "2i", 0.0776, 0.5494, 0.8701], ["H", "2i", 0.157, 0.7612, 0.81], ["H", "2i", 0.1791, 0.6225, 0.3287], ["H", "2i", 0.2141, 0.8793, 0.2775], ["H", "2i", 0.1809, 0.2194, 0.7856], ["H", "2i", 0.253, 0.4539, 0.7307], ["H", "2i", 0.2762, 0.3276, 0.2461], ["H", "2i", 0.3417, 0.5483, 0.1875], ["H", "2i", 0.3599, -0.0052, 0.1687], ["H", "2i", 0.3677, 0.6311, 0.4735], ["H", "2i", 0.4486, 0.2096, 0.1099], ["N", "2i", 0.1808, 0.0928, 0.665], ["N", "2i", 0.2818, 0.8623, 0.6797], ["N", "2i", 0.3397, 0.1822, 0.6175], ["N", "2i", 0.4839, 0.2062, 0.3601], ["Br", "2i", 0.4073, 0.7303, 0.0497]], "relaxed_in": "r²SCAN+rVV10", "starting_structure": "a measured one from the Crystallography Open Database"}, "ground_state": {"method": "r²SCAN+rVV10", "program": "dft", "energy_above_hull_meV_per_atom": 238, "magnetic_order": "none"}, "notes_on_the_results": {"notes": ["By Löwdin's projections, Br's p orbital along the axis of Vzz holds 1.25 electrons, and the two across it 1.96 each on average. These counts move charge from anions to cations, so they compare only between sites with like neighbours, and to about 0.03 electron. In our tests such counts followed large changes of a gradient, but not always those of about 10%.", "Where the asymmetry is near 1, Vzz's sign and axis say little.", "The remaining notes are on the crystal's structure and ground state.", "Its volume ends 5% smaller than in the measured structure from which it began. The calculation leaves out thermal and zero-point expansion."]}, "run_times": {"this_property": ["r²SCAN+rVV10 single point with electric field gradients (58 atoms, 84 k-points): 47 s on 16 vCPUs (Intel Xeon).", "r²SCAN+rVV10 single point (58 atoms, 84 k-points): 44 s on 16 vCPUs (Intel Xeon).", "Together these used 24 vCPU-minutes."]}}